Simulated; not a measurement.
{"formula": "YMg3Ag2", "space_group": "C2/m", "property": "Bader charges", "method": {"name": "r²SCAN, with Bader's analysis of the density", "program": "our DFT code", "known_error": "In our tests on over 100 crystals, our DFT code's and VASP's mean charges of an element differed by 0.01 e in the median, and by about 0.3 e at most, in perchlorates, where our DFT code's match a calculation with all the electrons."}, "notes": ["Sites are numbered by element in the order of the structure's list, and are given only where an element's atoms differ by 0.05 e or more.", "A Bader charge is not an oxidation state: in a salt it's usually smaller, and in an alloy it also counts how the atoms share the space.", "Our own script averages the atoms' charges, and gives any maximum of the density on a bond between two like atoms of a non-metal or metalloid to those atoms.", "Electrons between the atoms, as in an electride, count as an atom's unless the density has a maximum there."], "values": {"mean_charges_e": {"Y": 1.57, "Mg": 1.24, "Ag": -2.65}, "charges_of_unlike_sites_e": {"Mg1": 1.07, "Mg2": 1.33, "Mg3": 1.32, "Ag1": -2.96, "Ag2": -2.34}, "mean_basin_volumes_Å3": {"Y": 18.4, "Mg": 10.4, "Ag": 42.7}}, "structure": {"cell": {"a": 16.296, "b": 4.33, "c": 8.282, "beta": 112.42}, "sites": [["Y", "4i", 0.1186, 0, 0.1516], ["Mg", "4i", 0.053, 0, 0.6884], ["Mg", "4i", 0.3137, 0, 0.1021], ["Mg", "4i", 0.347, 0, 0.5086], ["Ag", "4i", 0.2335, 0, 0.7222], ["Ag", "4i", 0.4929, 0, 0.1627]], "relaxed_in": "r²SCAN", "starting_structure": "a calculated one from the Alexandria database"}, "ground_state": {"method": "r²SCAN", "program": "our DFT code", "energy_above_hull_meV_per_atom": 70, "magnetic_order": "none"}, "run_times": {"this_property": ["Our DFT code, r²SCAN single point with Bader charges (12 atoms, 384 k-points): 31 s on 16 vCPUs (Intel Xeon)."]}}